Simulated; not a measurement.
{"formula": "RbNa8Ga3P6", "space_group": "Pnma", "property": "refractive index and optical absorption", "method": {"name": "r²SCAN by independent particles, moved to HSE06's gap, without excitons, local fields, phonons or spin–orbit coupling", "program": "dft", "known_error": "In our tests on 54 crystals with direct gaps over 1.2 eV, it missed the refractive index measured below the gap by 3% on average, while Abbe numbers were about a quarter too high, and absorption near the edge was often only half the measured."}, "notes": ["The onsets share the error of HSE06's gap. In our tests on 150 semiconductors to which it gave 1 to 4 eV, HSE06 missed the measured gap by 0.3 eV on average, and was up to about 1 eV too narrow in ionic ones.", "Coordinates of k are in the reciprocal axes of the conventional cell.", "The remaining notes are on the crystal's structure and ground state.", "The gap in r²SCAN is typically 20 to 30% too narrow, by our tests."], "caution": "Some of these results are doubtful; see the notes after them.", "values": {"refractive_index_at_long_wavelengths": 2.58, "electronic_permittivity": 6.71, "refractive_index_at_589_nm": 3.07, "refractive_index_at_589_nm_by_polarisation": {"along a": 3.34, "along b": 2.41, "along c": 3.47}, "birefringence_at_long_wavelengths": 0.586, "birefringence_at_589_nm": 1.067, "abbe_number": null, "onset_of_direct_absorption_at_1_per_μm_eV": 1.71, "onset_above_band_gap_eV": 0.27, "onset_of_direct_absorption_at_10_per_μm_eV": 2.61, "direct_absorption_at_589_nm_per_μm": 8.2, "efficiency_of_an_ideal_solar_cell_0.5_μm_thick_by_direct_absorption_percent": 23.2}, "structure": {"cell": {"a": 22.242, "b": 4.661, "c": 16.337}, "sites": [["Rb", "4c", 0.0005, 0.25, 0.1921], ["Na", "4c", 0.0404, 0.25, 0.4433], ["Na", "4c", 0.0521, 0.25, 0.9676], ["Na", "4c", 0.0568, 0.25, 0.6492], ["Na", "4c", 0.1807, 0.25, 0.079], ["Na", "4c", 0.1811, 0.25, 0.3075], ["Na", "4c", 0.1915, 0.25, 0.5424], ["Na", "4c", 0.3366, 0.25, 0.2006], ["Na", "4c", 0.3398, 0.25, 0.4192], ["Ga", "4c", 0.2163, 0.25, 0.8092], ["Ga", "4c", 0.3643, 0.25, 0.931], ["Ga", "4c", 0.3727, 0.25, 0.6905], ["P", "4c", 0.1158, 0.25, 0.8081], ["P", "4c", 0.2613, 0.25, 0.9357], ["P", "4c", 0.2681, 0.25, 0.6868], ["P", "4c", 0.4102, 0.25, 0.054], ["P", "4c", 0.4165, 0.25, 0.566], ["P", "4c", 0.4235, 0.25, 0.8154]], "relaxed_in": "r²SCAN", "starting_structure": "a measured one from the Crystallography Open Database"}, "ground_state": {"method": "r²SCAN", "program": "dft", "energy_above_hull_meV_per_atom": 0, "magnetic_order": "none"}, "notes_on_the_results": {"notes": ["Every transition is moved up by 0.30 eV, which makes the least direct gap 1.64 eV, as in HSE06. The band gap in HSE06 is 1.44 eV, and without phonons nothing is absorbed between the two.", "The transition across r²SCAN's least direct gap, at the zone-boundary point k = (0, 0.5, 0.5), is weak: its Kane energy 2|p|²/m is 0.07 eV, as a mean over polarisations (0.20 along a, 0.00 along b and 0.00 along c). Several states lie at each end, and the Kane energy is summed over those at one end. The first transition at that point whose mean Kane energy is 1 eV or more lies 0.32 eV higher.", "Some polarisation reaches 1 per μm at 1.68 eV, and at 1.98 eV all of them do, a spread of 0.30 eV. By axis, it is first reached at 1.68 eV along a, 1.98 eV along b and 1.69 eV along c.", "Up to 9 eV, the mean ε₂, smoothed by 0.1 eV, has peaks of 8.1 at 3.0 eV and 9.3 at 5.2 eV.", "Light of 589 nm lies above the direct gap, so the index there is the real part of a complex one, which we haven't tested and which can change fast with the wavelength. The mean index rises by 0.2042 from 656 to 486 nm, for an Abbe number of 10.1, which doesn't count, since the crystal absorbs at or near those wavelengths.", "The mean indices, the absorption, its onsets and the efficiency are from n and k averaged over the three principal polarisations, whose permittivities are the eigenvalues of the complex tensor. The electronic permittivity is the mean of those eigenvalues in the static limit, and so needn't be the mean index squared. At 589 nm the three polarisations have indices of 2.41, 3.34 and 3.47, and coefficients 4πk/λ of 2.1, 9.0 and 14 per μm. Where the polarisations differ much, a real film or powder can be far from their mean, depending on its grains' size and orientation.", "Sunlight (AM1.5G) offers 31.3 mA/cm² above the band gap of 1.44 eV, of which a film 500 nm thick on a mirror, with no reflection at its front, absorbs 22.2 by direct transitions. With only the radiative loss of a perfect absorber with that gap, a film's efficiency would be 23.2%."]}, "run_times": {"this_property": ["HSE06 single point with band energies (72 atoms, 4 k-points, bands at 3 k-points): 2.2 min on 32 vCPUs (Intel Xeon).", "r²SCAN single point with independent-particle optics (72 atoms, 10 k-points, 610 bands, k·p interpolation between the k-points): 5.2 min on 16 vCPUs (Intel Xeon).", "r²SCAN single point with independent-particle optics (72 atoms, 10 k-points, 1 k-point for the optics, 103 empty bands): 88 s on 16 vCPUs (Intel Xeon).", "Together these used 3.0 vCPU-hours."]}}